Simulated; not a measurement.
{"formula": "Cs3NaAu2P2", "space_group": "Pm", "property": "refractive index and optical absorption", "method": {"name": "r²SCAN+rVV10 by independent particles, moved to HSE06's gap, without excitons, local fields, phonons or spin–orbit coupling", "program": "dft", "known_error": "In our tests on 54 crystals with direct gaps over 1.2 eV, it missed the refractive index measured below the gap by 3% on average, while Abbe numbers were about a quarter too high, and absorption near the edge was often only half the measured."}, "notes": ["If p, d or f levels of Au form a band edge, spin–orbit coupling mixes them, which can brighten a weak or forbidden transition, though not one that parity forbids, and can shrink the spread between polarisations.", "The onsets share the error of HSE06's gap. In our tests on 150 semiconductors to which it gave 1 to 4 eV, HSE06 missed the measured gap by 0.3 eV on average, and was up to about 1 eV too narrow in ionic ones."], "caution": "The crystal's structure or ground state is in some doubt; see the notes after the results.", "values": {"refractive_index_at_long_wavelengths": 2.71, "electronic_permittivity": 7.33, "refractive_index_at_589_nm": 3.34, "refractive_index_at_589_nm_by_polarisation": {"at 29° from c": 2.52, "at 45° from a": 3.48, "along b": 3.88}, "birefringence_at_long_wavelengths": 0.529, "birefringence_at_589_nm": 1.354, "abbe_number": null, "onset_of_direct_absorption_at_1_per_μm_eV": 1.4, "onset_above_band_gap_eV": 0.12, "onset_of_direct_absorption_at_10_per_μm_eV": 1.99, "direct_absorption_at_589_nm_per_μm": 13, "efficiency_of_an_ideal_solar_cell_0.5_μm_thick_by_direct_absorption_percent": 29.4}, "structure": {"cell": {"a": 6.457, "b": 6.25, "c": 6.582, "beta": 105.96}, "sites": [["Cs", "1a", 0, 0, 0], ["Cs", "1a", 0.3366, 0, 0.6447], ["Cs", "1b", 0.6436, 0.5, 0.9299], ["Na", "1b", 0.3703, 0.5, 0.3403], ["Au", "2c", 0.8044, 0.2441, 0.4467], ["P", "1a", 0.5553, 0, 0.2221], ["P", "1b", 0.0653, 0.5, 0.6242]], "relaxed_in": "r²SCAN+rVV10", "starting_structure": "a calculated one from the Open Quantum Materials Database"}, "ground_state": {"method": "r²SCAN+rVV10", "program": "dft", "energy_above_hull_meV_per_atom": 54, "magnetic_order": "none"}, "notes_on_the_results": {"notes": ["Every transition is moved up by 0.32 eV, which makes the least direct gap 1.35 eV, as in HSE06. The band gap in HSE06 is 1.28 eV, and without phonons nothing is absorbed between the two.", "The transition across r²SCAN+rVV10's least direct gap, at Γ, is weak: its Kane energy 2|p|²/m is 0.18 eV, as a mean over polarisations. The first transition at that point whose mean Kane energy is 1 eV or more lies 0.81 eV higher.", "Some polarisation reaches 1 per μm at 1.37 eV, and at 1.47 eV all of them do, a spread of 0.10 eV. The first polarisation lies at 33° from c and the last at 44° from a, 85° apart.", "Up to 8 eV, the mean ε₂, smoothed by 0.1 eV, has peaks of 7.9 at 2.5 eV, 7.6 at 3.3 eV and 6.9 at 4.1 eV.", "Light of 589 nm lies above the direct gap, so the index there is the real part of a complex one, which we haven't tested and which can change fast with the wavelength. The mean index doesn't rise from 656 nm to 486, where it is 3.29 and 3.05, so it has no Abbe number.", "Sunlight (AM1.5G) offers 36.3 mA/cm² above the band gap of 1.28 eV, of which a film 500 nm thick on a mirror, with no reflection at its front, absorbs 32.5 by direct transitions. With only the radiative loss of a perfect absorber with that gap, a film's efficiency would be 29.4%.", "Spin–orbit coupling, which is left out, narrows the band gap by 0.05 eV, but hardly changes the least direct one.", "The remaining notes are on the crystal's structure and ground state.", "At its size, the gap in r²SCAN+rVV10 is typically 20 to 40% too narrow, by our tests, and can be under half the real one."]}, "run_times": {"this_property": ["HSE06 single point with band energies (8 atoms, 72 k-points, bands at 7 k-points): 29 s on 16 vCPUs (AMD EPYC).", "r²SCAN+rVV10 single point with independent-particle optics (8 atoms, 150 k-points, 75-point k-mesh for the optics, 87 bands, k·p interpolation between the k-points): 2.2 min on 4 vCPUs (Intel Xeon).", "r²SCAN+rVV10 single point with independent-particle optics (8 atoms, 150 k-points, 1 k-point for the optics, 14 empty bands): 87 s on 4 vCPUs (Intel Xeon).", "Together these used 22 vCPU-minutes."]}}